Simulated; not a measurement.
{"material": "amorphous SiO₂/largely crystalline HfO₂ with an oxide layer of 50% Cs and 50% Sc", "family": "dipole layers between amorphous silica and largely crystalline hafnia", "design": {"dopant": "Cs", "codopant": "Sc", "share": 50}, "added_cations_1e14_per_cm2": {"Cs": 3.63, "Sc": 3.63}, "method": "Learned potentials made this structure. NEP89 quenched the two films, and PET-MAD relaxed them, and then, with every mass set to 25 u, melted the middle of the stack at 5000 K, held it at 3200 K for 4.5 ps, cooled it to 1400 K in 9 ps and then to 100 K, and relaxed it. r²SCAN at 500 eV (PAW, Γ point, dipole correction) then relaxed it for up to 12 steps, towards 0.12 eV/Å. Atoms tagged 0 stayed where the potentials put them, and those tagged 2 moved as one body. The undoped stacks' and crystalline oxides' values were calculated beforehand in the DFT code, with the same PAW files. A threshold shift is the vacuum step of a blank, which is the same stack with a layer of HfO₂, less this stack's.", "check_against_measurements": "This method missed its check: for six elements, differences between mean shifts were 0.32 V off, where 0.25 was allowed and predicting no change gives 0.44. That supports a large change's direction, and not its size. The other quantities are unchecked. No measured shift was compared for Cs. Measured with Sc alone, in other stacks: −0.05 V for a whole film of its oxide, with fixed charge taken out (Adachi et al., ECS Transactions 11(4), 157, 2007).", "limits": "There is no silicon channel, gate metal or fixed charge, and the layer was put at the interface by hand. The potentials have no explicit long-range electrostatics. PET-MAD's energies favour large dipoles more than r²SCAN's do, so it probably exaggerates differences between layers. The slab's free faces can set its gap. The melt's height is fixed by an assumed volume for each oxide, which the added thickness mostly repeats.", "note": "This is one small glass. Its step scatters from glass to glass by 0.6 to 1.2 V, depending on the layer, so only the mean of many is a prediction. A state's shares are as the DFT code divides it among the atoms, and another division would give other shares.", "zero_of_the_shifts": "The blank only adds HfO₂ to HfO₂, which should shift nothing, yet its vacuum step lies 0.26 ± 0.05 V from that of the stack with no layer, for an unknown cause. So the zero of these shifts is unsure by about that much, and those from the blank were mostly more negative than the measured ones.", "threshold_shift_of_all_cells_V": {"mean": -1.004, "standard_error": 0.094, "cells": 127, "mean_from_the_stack_with_no_layer": -0.738}, "r2SCAN": {"vacuum_step_hafnia_less_silica_eV": -1.086, "slab_gap_eV": 4.196, "highest_filled_state_shares": {"Si": 0.05, "O": 0.95, "Hf": 0.0, "Cs": 0.0, "Sc": 0.0}, "lowest_empty_state_shares": {"Si": 0.0, "O": 0.39, "Hf": 0.6, "Cs": 0.0, "Sc": 0.0}, "threshold_shift_V": -1.316, "largest_force_left_eV_per_angstrom": 0.108, "dopants": {"Cs": {"effective_coordination_number": 7.45, "oxygen_bond_angstrom": 3.177, "share_of_its_oxygens_on_Si": 0.65, "share_of_its_oxygens_on_Hf": 0.38}, "Sc": {"effective_coordination_number": 4.69, "oxygen_bond_angstrom": 2.051, "share_of_its_oxygens_on_Si": 0.33, "share_of_its_oxygens_on_Hf": 0.6}}, "Si_O_Si_bridges": 44, "oxygens_on_one_Si": 9, "O_O_bonds": 0}, "structure_from_the_learned_potentials": {"cell_angstrom": [10.5, 10.5, 30.0], "elements": "Si O O O O O Si Si Si O O Si O O O O Si O Si O O Si Si O O O Si O O Si O O Si Si O Si O Si O O Si Si Si O O O O O Si O O O O O O O O O Si O O O Si O Si O Si O O O Si O Hf Hf Hf O O O O O O O O O O O O Hf Hf Hf O O Hf Hf Hf O Hf Hf O Hf Hf O O O O O Hf O O O Hf Hf O Hf O O O Hf O Hf O O O O O O O O Hf O O O O O O Hf Hf Hf O Hf O O O O Cs O Cs Sc Cs O Sc O O O O O O Sc Sc Cs", "tags": "1110001011101001010110000001010001111000110010010101001010110110100101012222112221122111111211222121212111221111211122122111122222122121222111221111111111111111", "positions_angstrom": [[8.147, 6.43, 11.198], [8.884, 5.442, 10.131], [2.187, 5.706, 12.079], [1.648, 9.165, 5.836], [3.771, 7.743, 5.459], [7.476, 1.032, 6.1], [9.231, 5.075, 13.584], [8.667, 5.42, 8.513], [0.899, 7.597, 16.121], [0.312, 4.679, 13.611], [6.543, 3.258, 11.119], [5.131, 8.196, 6.246], [1.614, 6.552, 14.897], [7.151, 5.95, 8.393], [3.136, 3.356, 7.402], [5.724, 9.011, 10.173], [9.757, 3.975, 6.49], [6.509, 6.514, 11.397], [4.71, 3.02, 7.374], [4.247, 2.634, 12.33], [1.889, 4.459, 9.56], [0.182, 9.459, 6.452], [2.316, 7.725, 6.155], [6.136, 0.165, 8.122], [9.752, 8.157, 6.115], [8.655, 4.036, 7.679], [6.038, 0.501, 6.562], [4.208, 4.359, 10.666], [9.465, 2.635, 5.685], [4.283, 3.395, 13.766], [4.958, 1.707, 6.436], [1.26, 6.576, 5.736], [10.224, 6.617, 6.3], [2.934, 5.296, 10.595], [8.94, 2.142, 11.428], [5.011, 2.818, 10.682], [6.161, 0.847, 17.335], [5.891, 5.716, 7.404], [1.317, 1.88, 8.703], [0.708, 3.971, 7.207], [6.092, 0.081, 9.746], [7.6, 2.723, 12.198], [0.189, 0.71, 8.862], [9.818, 6.382, 7.872], [7.653, 0.208, 10.259], [0.458, 9.828, 8.028], [9.933, 0.17, 5.737], [5.147, 1.079, 10.586], [9.016, 1.282, 6.453], [2.851, 4.242, 14.097], [6.062, 6.858, 6.23], [10.396, 0.327, 10.375], [9.345, 1.273, 8.074], [4.539, 5.926, 8.295], [3.24, 6.887, 10.085], [2.402, 7.455, 7.765], [6.352, 8.85, 12.724], [9.585, 5.311, 5.562], [1.797, 5.384, 13.68], [5.467, 4.51, 13.97], [4.741, 8.423, 7.816], [1.347, 9.108, 15.804], [8.952, 0.548, 11.146], [5.104, 2.772, 8.918], [6.577, 8.195, 11.285], [5.697, 9.625, 5.739], [1.774, 3.389, 8.272], [9.049, 6.328, 12.553], [5.662, 4.224, 6.804], [5.436, 4.665, 17.035], [3.788, 7.325, 8.572], [8.189, 8.027, 10.774], [4.421, 4.486, 24.102], [7.922, 9.738, 24.12], [6.171, 1.822, 23.005], [7.921, 0.706, 22.727], [2.363, 4.194, 19.831], [8.246, 3.954, 13.007], [6.173, 8.444, 24.489], [4.422, 3.233, 22.517], [7.925, 8.488, 22.534], [9.719, 7.012, 20.851], [8.663, 5.308, 15.048], [6.169, 5.633, 24.534], [6.168, 0.387, 24.541], [1.103, 7.239, 17.753], [7.499, 4.947, 19.182], [4.182, 3.568, 20.371], [4.272, 8.238, 20.247], [8.118, 8.196, 20.416], [6.193, 7.516, 20.829], [4.421, 0.706, 22.72], [6.052, 6.097, 18.386], [0.918, 3.036, 20.432], [4.421, 9.74, 24.116], [0.921, 0.707, 22.72], [0.921, 4.487, 24.107], [6.722, 4.862, 15.433], [4.424, 8.485, 22.533], [6.185, 0.948, 19.316], [7.92, 4.486, 24.105], [10.067, 9.218, 19.96], [2.671, 0.39, 24.538], [4.967, 5.192, 19.823], [4.317, 2.351, 15.015], [2.626, 0.733, 17.211], [2.673, 7.076, 23.014], [9.668, 3.194, 24.48], [6.208, 2.379, 20.78], [9.782, 7.518, 15.945], [2.864, 0.668, 19.136], [0.981, 7.74, 19.797], [9.674, 8.446, 24.49], [8.138, 3.508, 20.271], [7.72, 7.708, 18.522], [9.276, 10.186, 17.545], [7.922, 5.961, 22.722], [9.67, 1.824, 23.009], [10.036, 1.567, 15.849], [9.673, 7.077, 23.015], [2.673, 5.634, 24.535], [0.79, 1.409, 18.989], [4.711, 7.618, 18.474], [4.665, 10.223, 19.815], [4.436, 2.24, 18.805], [2.672, 3.194, 24.472], [0.917, 3.234, 22.523], [9.672, 0.389, 24.541], [2.671, 1.823, 23.003], [7.921, 3.234, 22.52], [2.635, 7.126, 20.835], [9.671, 5.634, 24.535], [0.923, 5.959, 22.721], [6.78, 6.814, 16.308], [0.922, 8.484, 22.533], [8.153, 8.285, 16.649], [0.921, 9.741, 24.116], [6.172, 7.076, 23.013], [6.17, 3.192, 24.474], [9.446, 0.5, 19.44], [9.599, 1.876, 20.953], [9.959, 4.228, 19.946], [4.423, 5.959, 22.716], [2.671, 8.446, 24.487], [0.169, 4.3, 17.033], [7.614, 9.86, 15.5], [4.348, 9.129, 15.813], [5.175, 2.555, 16.754], [1.185, 1.646, 13.149], [9.122, 10.208, 12.497], [0.71, 0.301, 16.732], [7.114, 2.974, 16.014], [7.052, 1.599, 13.206], [2.302, 9.281, 19.542], [2.701, 1.848, 20.881], [8.09, 2.022, 18.779], [7.602, 10.164, 20.029], [7.455, 10.229, 13.548], [8.144, 1.257, 16.481], [0.624, 8.038, 10.846]]}, "structure_after_r2SCAN": {"cell_angstrom": [10.5, 10.5, 30.0], "elements": "Si O O O O O Si Si Si O O Si O O O O Si O Si O O Si Si O O O Si O O Si O O Si Si O Si O Si O O Si Si Si O O O O O Si O O O O O O O O O Si O O O Si O Si O Si O O O Si O Hf Hf Hf O O O O O O O O O O O O Hf Hf Hf O O Hf Hf Hf O Hf Hf O Hf Hf O O O O O Hf O O O Hf Hf O Hf O O O Hf O Hf O O O O O O O O Hf O O O O O O Hf Hf Hf O Hf O O O O Cs O Cs Sc Cs O Sc O O O O O O Sc Sc Cs", "tags": "1110001011101001010110000001010001111000110010010101001010110110100101012222112221122111111211222121212111221111211122122111122222122121222111221111111111111111", "positions_angstrom": [[8.218, 6.288, 11.249], [8.925, 5.356, 10.122], [2.308, 5.59, 12.001], [1.648, 9.165, 5.836], [3.771, 7.743, 5.459], [7.476, 1.032, 6.1], [9.401, 4.768, 13.54], [8.667, 5.42, 8.513], [1.069, 7.189, 15.874], [0.443, 4.335, 13.298], [6.59, 3.21, 11.02], [5.131, 8.196, 6.246], [1.777, 6.148, 14.717], [7.151, 5.95, 8.393], [3.136, 3.356, 7.402], [5.841, 8.886, 10.111], [9.757, 3.975, 6.49], [6.575, 6.366, 11.364], [4.71, 3.02, 7.374], [4.256, 2.467, 12.145], [1.934, 4.449, 9.535], [0.182, 9.459, 6.452], [2.316, 7.725, 6.155], [6.136, 0.165, 8.122], [9.752, 8.157, 6.115], [8.655, 4.036, 7.679], [6.038, 0.501, 6.562], [4.291, 4.332, 10.639], [9.465, 2.635, 5.685], [4.374, 3.107, 13.628], [4.958, 1.707, 6.436], [1.26, 6.576, 5.736], [10.224, 6.617, 6.3], [3.024, 5.255, 10.523], [8.978, 2.093, 11.369], [5.052, 2.748, 10.617], [6.45, 0.272, 17.008], [5.891, 5.716, 7.404], [1.317, 1.88, 8.703], [0.708, 3.971, 7.207], [6.173, -0.023, 9.723], [7.597, 2.609, 12.097], [0.189, 0.71, 8.862], [9.818, 6.382, 7.872], [7.737, 0.096, 10.213], [0.458, 9.828, 8.028], [9.933, 0.17, 5.737], [5.22, 0.983, 10.509], [9.016, 1.282, 6.453], [2.927, 3.902, 13.936], [6.062, 6.858, 6.23], [10.445, 0.284, 10.372], [9.345, 1.273, 8.074], [4.539, 5.926, 8.295], [3.27, 6.885, 10.085], [2.402, 7.455, 7.765], [6.306, 8.678, 12.669], [9.585, 5.311, 5.562], [1.911, 5.055, 13.491], [5.573, 4.176, 13.826], [4.741, 8.423, 7.816], [1.602, 8.656, 15.525], [8.997, 0.49, 11.131], [5.104, 2.772, 8.918], [6.629, 8.036, 11.246], [5.697, 9.625, 5.739], [1.774, 3.389, 8.272], [9.091, 6.095, 12.62], [5.662, 4.224, 6.804], [5.809, 4.073, 16.782], [3.788, 7.325, 8.572], [8.279, 7.898, 10.876], [4.761, 3.82, 23.726], [8.261, 9.073, 23.745], [6.51, 1.156, 22.63], [8.261, 0.041, 22.352], [2.693, 3.533, 19.446], [8.182, 3.796, 13.05], [6.512, 7.778, 24.114], [4.762, 2.567, 22.142], [8.264, 7.822, 22.159], [10.036, 6.366, 20.48], [9.051, 4.756, 15.086], [6.508, 4.968, 24.159], [6.507, -0.278, 24.166], [1.268, 6.773, 17.47], [7.814, 4.403, 18.973], [4.515, 2.948, 20.026], [4.572, 7.628, 19.897], [8.434, 7.569, 20.051], [6.517, 6.867, 20.441], [4.761, 0.04, 22.344], [6.385, 5.525, 18.113], [1.247, 2.383, 20.056], [4.76, 9.074, 23.742], [1.26, 0.041, 22.345], [1.26, 3.822, 23.732], [7.028, 4.318, 15.162], [4.763, 7.82, 22.158], [6.503, 0.332, 18.967], [8.259, 3.82, 23.73], [10.373, 8.635, 19.724], [3.01, -0.276, 24.162], [5.261, 4.588, 19.494], [4.4, 1.985, 14.793], [3.004, 0.174, 16.876], [3.012, 6.41, 22.639], [10.007, 2.528, 24.105], [6.547, 1.753, 20.428], [9.985, 7.143, 15.546], [3.222, 0.041, 18.788], [1.277, 7.17, 19.538], [10.014, 7.78, 24.115], [8.476, 2.894, 19.922], [8.025, 7.129, 18.154], [9.614, 9.622, 17.22], [8.261, 5.296, 22.346], [10.01, 1.159, 22.634], [10.36, 1.139, 15.634], [10.012, 6.411, 22.64], [3.012, 4.969, 24.16], [1.122, 0.753, 18.619], [4.997, 7.004, 18.128], [5.002, 9.596, 19.458], [4.774, 1.642, 18.472], [3.012, 2.529, 24.097], [1.256, 2.568, 22.148], [10.012, -0.276, 24.166], [3.011, 1.157, 22.628], [8.26, 2.568, 22.145], [2.958, 6.489, 20.479], [10.01, 4.969, 24.16], [1.262, 5.293, 22.346], [7.026, 6.3, 15.939], [1.261, 7.819, 22.158], [8.35, 7.802, 16.295], [1.261, 9.075, 23.741], [6.511, 6.411, 22.638], [6.509, 2.526, 24.099], [9.756, -0.135, 19.104], [9.938, 1.247, 20.592], [10.302, 3.551, 19.504], [4.762, 5.293, 22.341], [3.011, 7.781, 24.112], [0.961, 3.745, 16.714], [7.861, 9.452, 15.242], [4.56, 8.355, 15.445], [5.453, 1.988, 16.453], [1.435, 1.3, 13.008], [9.155, 10.134, 12.469], [1.035, -0.155, 16.478], [7.354, 2.378, 15.66], [7.004, 1.419, 12.975], [2.636, 8.674, 19.228], [3.031, 1.203, 20.519], [8.406, 1.42, 18.423], [7.914, 9.533, 19.653], [7.432, 10.072, 13.433], [8.477, 0.791, 16.276], [0.745, 8.069, 11.272]]}, "run_times": ["melt and quench of 2 cells with the learned potential PET-MAD, 64 runs (160 atoms): 2,066 to 4,854 s each on 4 vCPUs (AMD EPYC, Intel Xeon).", "r²SCAN relaxation, 127 runs (160 atoms): 124 to 1,353 s each on 16 vCPUs (AMD EPYC, Intel Xeon).", "HSE06 single point, 4 runs (160 atoms): 469 to 1,361 s each on 16 vCPUs (AMD EPYC, Intel Xeon)."]}